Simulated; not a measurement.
{"formula": "Sr2Ca6Mg", "space_group": "P-6m2", "property": "relaxed structure and formation energy", "method": {"name": "r²SCAN", "program": "dft", "known_error": "On alloys and other crystals with few anions or none in our tests, it missed measured formation enthalpies by 0.05 eV per atom and volumes by 1.5% on average. Its competing phases and elements may have used any of our builds. Put on one zero, their energies agreed within 0.13 meV per atom in nine of ten, but about one magnetic run in fifty ended in another state."}, "notes": ["A learned potential took the relaxation's first steps, and DFT finished it. No distortion of lower symmetry was looked for, except any that an order of spins or orbitals brings, so the crystal may be unstable against one.", "The hull is built from a list of measured and predicted phases of these elements, in the same method. Most of those were relaxed by a learned potential and then loosely by DFT, which in a few left the potential's cell as it was.", "The states at the Fermi level are averaged over about 0.1 eV.", "A label such as Ca1 counts that element's sites, in the structure's order.", "The formation energy is relative to fcc Sr (ferromagnetic in r²SCAN, unlike the real metal; the moments lower that metal by about 8 meV per Sr atom), fcc Ca and hcp Mg.", "Our list of phases has no other structure of this formula, so none was compared."], "caution": "Some of these results are doubtful; see the notes after them.", "values": {"formation_energy_eV_per_atom": 0.064, "energy_above_hull_meV_per_atom": 89, "cohesive_energy_eV_per_atom": 1.91, "band_gap_eV": 0.0, "states_at_fermi_level_per_eV_per_atom": 0.81, "unenhanced_sommerfeld_coefficient_mJ_per_K2_per_mol_of_atoms": 1.91, "density_g_per_cm3": 1.84, "volume_Å3_per_atom": 44.15, "magnetic_order": "ferrimagnetic", "kind_of_order_is_decided_in_this_method": false, "net_moment_μB_per_formula_unit": 0.25, "dimensions_of_bonding": 3, "is_polar": false, "nearest_neighbours_Å": {"Ca–Mg": 3.5, "Ca–Ca": 3.7, "Sr–Sr": 3.98}, "neighbours": {"Sr": "6 Sr at 3.98 Å and 6 Ca (3 at 4.06 and 3 at 4.11 Å) [anticuboctahedron]", "Ca1": "3 Mg at 3.50 Å and 9 Ca (3 at 3.94 and 6 at 3.98 Å) [anticuboctahedron]", "Ca2": "9 Ca (3 at 3.94 and 6 at 3.98 Å) and 3 Sr at 4.11 Å [anticuboctahedron]", "Ca3": "7 Ca (1 at 3.70 and 6 at 3.98 Å) and 3 Sr at 4.06 Å", "Mg": "6 Ca at 3.50 Å"}, "shortest_distances_of_other_pairs_Å": {"Mg–Mg": 3.98}, "lowest_mixture_of_other_formulas": [{"formula": "Ca", "share_of_atoms": 0.5}, {"formula": "Sr2Ca", "space_group": "P-3m1", "share_of_atoms": 0.333, "formation_energy_eV_per_atom": -0.01, "structure_is_from": "our own calculations"}, {"formula": "CaMg2", "space_group": "P6_3/mmc", "share_of_atoms": 0.167, "formation_energy_eV_per_atom": -0.131, "structure_is_from": "the Materials Project"}], "energy_above_that_mixture_meV_per_atom": 89}, "structure": {"cell": {"a": 3.985, "c": 28.894}, "sites": [["Sr", "2g", 0, 0, 0.3203], ["Ca", "2g", 0, 0, 0.0914], ["Ca", "2h", "1/3", "2/3", 0.2023], ["Ca", "2h", "1/3", "2/3", 0.4359], ["Mg", "1c", "1/3", "2/3", 0]], "relaxed_in": "r²SCAN", "before_relaxation": {"source": "a calculated one from the Alexandria database", "space_group": "P-6m2", "cell": {"a": 3.951, "c": 28.619}, "sites": [["Sr", "2g", 0, 0, 0.3205], ["Ca", "2g", 0, 0, 0.0915], ["Ca", "2h", "1/3", "2/3", 0.2024], ["Ca", "2h", "1/3", "2/3", 0.4369], ["Mg", "1c", "1/3", "2/3", 0]]}}, "notes_on_the_results": {"notes": ["The magnetic order is undecided, since a rougher run with opposed spins, which are slight within the atomic spheres, ended near or below parallel spins and wasn't followed up. DFT often gives a metal weak moments that the real one lacks, so this one's may not be real."]}, "run_times": {"relaxation_and_ground_state": ["The learned potential PET-MAD, first guess at the structure, which DFT may not use (9 atoms): 21 s on 4 vCPUs (AMD EPYC).", "r²SCAN single point, 8 runs (9 atoms): from 33 s (162 k-points, light settings) to 3.4 min (162 k-points, spin-polarised, light settings) on 4 vCPUs (Intel Xeon), summing to 18 min.", "r²SCAN single point, 2 runs (18 atoms, 100 k-points, spin-polarised, light settings): 37 to 73 s each on 16 vCPUs.", "r²SCAN relaxation, 4 runs (9 atoms): from 24 s (200 k-points, 5 steps) to 72 s (294 k-points, spin-polarised, 2 steps) on 16 vCPUs, summing to 2.8 min.", "r²SCAN single point with band energies (9 atoms, 294 k-points, bands at 90 k-points, spin-polarised): 3.8 min on 16 vCPUs (Intel Xeon).", "Together these used 3.5 vCPU-hours."]}}